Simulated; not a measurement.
{"material": "amorphous Ta₆₀La₂₄Al₁₆ oxide", "family": "optical oxide films and glasses", "design": {"base": "Ta", "second": "La", "second_percent": 24, "third": "Al", "third_percent": 16, "fourth": null, "fourth_percent": 0}, "nominal_atomic_percent": {"Al": 5.16, "La": 7.74, "O": 67.74, "Ta": 19.35}, "method": "One cell of this glass, which learned potentials quenched from the melt and DFT then relaxed. One cell's values scatter about the glass's. Springs kept the hot anions from pairing. So fast a quench leaves more disorder than a real glass has, and the composition may really crystallise or unmix. VASP then calculated the cells in r²SCAN+rVV10 at one k-point, without spin. A cell counts as relaxed if no force is over 0.15 eV/Å. A learned potential proposes how the ions follow a strain or a field, and directions in which it slides are pinned. That can leave one cell's modulus a fifth too high. The moduli are Voigt's averages, an upper bound. Neighbours are counted within 1.32 times the cation's usual distance to its three nearest anions, and their means are over the cations. The mean bond length averages each kind of bond's median. The formation energy is from the elements' crystals and molecules, whose runs had their own cutoff and k-meshes, with no correction. The electrons' responses are plain r²SCAN's. The spectrum is of independent electrons on a finer mesh, with the empty bands raised by HSE06's shift. Tauc's line is fitted where α is 30,000 to 200,000 per cm, and no gap is given where it ends well below the cells' lowest transitions. The index is at 633 nm, from ε∞ in a finite field, with that spectrum's dispersion.", "check_against_measurements": {"summary": "Against measurements on dense films and bulk glasses of oxides and oxynitrides, this method's mean error, and its root-mean-square error in a change, were: density 1% low and 5% (45 cases); Young's modulus 18% low and 21% (29 cases); index 1% high and 3% (34 cases); dielectric constant κ 3% low and 37% (76 cases); Tauc gap 13% low and 23% (31 cases, and 1 with no value). Over amorphous materials of all sorts, they were 1% high and 2% for 50 bond lengths, and 1% high and 13% for 53 coordination numbers. No formation energy or thermal conductivity was compared.", "properties": {"density": {"bar": "met", "least_change_taken_as_resolved": "12%"}, "Young's modulus": {"bar": "missed, with an error in a change of 21% (23% among films), against a bar of 11% and 64% for predicting no change", "least_change_taken_as_resolved": "26%"}, "refractive index": {"bar": "missed, with an error in a change of 4.1% among films, against a bar of 3.5% and 19% for predicting no change", "least_change_taken_as_resolved": "7%"}, "dielectric constant κ": {"bar": "missed, with an error in a change of 37% (45% among films), against a bar of 15% and 90% for predicting no change", "least_change_taken_as_resolved": "57%"}, "Tauc gap": {"bar": "missed, with an error in a change of 23%, against a bar of 9% and 39% for predicting no change", "least_change_taken_as_resolved": "26%"}, "mean bond length": {"bar": "missed, with an error in a change of 2.7% among films, against a bar of 2% and 22% for predicting no change", "least_change_taken_as_resolved": "4%"}, "mean coordination number": {"bar": "missed, with an error in a change of 13% (15% among films), against a bar of 10% and 69% for predicting no change", "least_change_taken_as_resolved": "17%"}}}, "atoms_in_the_cell": {"Al": 5, "La": 7, "O": 68, "Ta": 20}, "density_g_per_cm3": 7.065, "youngs_modulus_gpa": 87.955, "mean_coordination": 5.969, "mean_bond_length_angstrom": 2.1, "formation_energy_ev_per_atom": -3.232, "static_dielectric_constant": 20.589, "refractive_index": 2.055, "tauc_gap_ev": 4.694, "bulk_modulus_gpa": 87.798, "shear_modulus_gpa": 32.99, "electronic_dielectric_constant": 4.072, "hse06_gap_between_levels_at_gamma_ev": 4.811, "failures": [], "structure_from_the_learned_potential": {"cubic_cell_side_angstrom": 11.147, "positions_angstrom": {"Al": [[4.969, 7.442, 10.857], [0.68, 8.465, 9.567], [6.759, 2.434, 4.615], [4.603, 10.704, 5.275], [5.506, 4.294, 6.599]], "La": [[2.073, 2.064, 5.693], [9.217, 3.376, 6.435], [2.076, 10.512, 0.548], [5.914, 10.84, 10.798], [0.411, 2.565, 0.598], [2.46, 5.339, 8.418], [0.412, 6.525, 0.946]], "O": [[5.584, 11.113, 6.652], [7.661, 7.241, 1.722], [8.056, 10.261, 8.029], [4.475, 8.947, 0.527], [4.229, 5.528, 6.63], [2.277, 1.431, 1.902], [10.833, 10.622, 3.233], [2.773, 3.104, 7.65], [7.114, 5.142, 6.401], [2.942, 3.286, 3.856], [5.409, 3.109, 5.402], [1.943, 9.633, 9.148], [8.262, 3.29, 4.051], [8.243, 9.932, 0.266], [9.736, 3.201, 2.008], [6.62, 7.93, 10.409], [10.959, 7.99, 4.103], [4.619, 0.134, 1.748], [0.934, 5.5, 4.246], [4.259, 3.255, 1.529], [0.908, 4.146, 2.334], [5.72, 3.936, 10.515], [3.059, 6.8, 4.271], [4.728, 5.112, 3.441], [8.494, 9.424, 3.244], [10.052, 6.714, 7.434], [10.278, 9.063, 8.967], [8.902, 7.893, 5.42], [8.401, 2.064, 8.237], [2.715, 9.428, 2.73], [2.783, 5.609, 1.506], [6.197, 2.03, 2.975], [7.468, 6.537, 4.024], [7.657, 2.404, 0.107], [0.724, 6.702, 9.387], [5.469, 10.018, 3.974], [1.197, 1.44, 9.759], [7.126, 4.482, 1.908], [5.207, 7.653, 2.839], [1.691, 6.487, 6.434], [9.85, 5.343, 5.18], [9.424, 6.847, 10.413], [5.962, 3.579, 8.102], [3.034, 0.505, 7.674], [9.9, 5.952, 2.616], [3.889, 6.235, 10.108], [5.367, 6.113, 0.853], [4.892, 9.693, 9.037], [3.786, 0.898, 4.44], [7.644, 1.502, 5.844], [9.607, 10.428, 6.073], [8.458, 0.823, 2.139], [5.569, 7.604, 5.757], [7.739, 7.791, 7.63], [3.313, 7.764, 7.838], [10.867, 0.176, 0.712], [3.799, 0.791, 10.378], [11.005, 2.95, 4.845], [8.498, 4.51, 9.095], [11.082, 4.318, 7.87], [2.888, 3.617, 10.255], [0.127, 8.615, 6.478], [3.574, 9.384, 5.985], [10.981, 4.605, 10.649], [1.213, 11.07, 5.53], [6.291, 1.219, 9.106], [9.881, 8.374, 1.526], [1.004, 8.549, 0.138]], "Ta": [[3.658, 7.27, 5.983], [10.237, 5.434, 9.1], [9.54, 10.523, 1.785], [2.67, 5.083, 3.312], [6.13, 5.977, 2.636], [4.212, 4.583, 0.162], [11.138, 6.736, 5.706], [8.269, 8.017, 0.13], [7.831, 2.727, 2.011], [3.943, 1.739, 2.664], [7.147, 0.612, 7.475], [9.366, 8.872, 7.374], [10.508, 4.263, 3.534], [4.5, 9.345, 2.523], [7.185, 3.108, 9.433], [9.028, 7.662, 3.298], [11.051, 9.975, 4.99], [3.425, 9.744, 8.004], [2.844, 1.829, 9.144], [7.274, 6.938, 6.018]]}}, "structure_relaxed_by_dft": {"cubic_cell_side_angstrom": 11.097, "positions_angstrom": {"Al": [[4.967, 7.682, 10.555], [0.702, 8.43, 9.441], [6.628, 2.312, 4.584], [4.545, 10.675, 5.325], [5.43, 4.231, 6.579]], "La": [[2.034, 2.061, 5.673], [9.144, 3.28, 6.351], [2.169, 10.451, 0.537], [5.992, 10.872, 10.875], [0.402, 2.509, 0.596], [2.478, 5.327, 8.362], [0.438, 6.484, 0.866]], "O": [[5.37, 10.779, 6.897], [7.669, 7.282, 1.699], [7.96, 10.165, 8.113], [4.627, 8.991, 0.665], [4.177, 5.473, 6.521], [2.264, 1.452, 1.843], [10.749, 10.633, 3.326], [2.749, 3.1, 7.579], [7.055, 5.027, 6.362], [2.928, 3.288, 3.829], [5.32, 2.991, 5.436], [1.906, 9.607, 8.926], [8.122, 3.164, 4.053], [8.245, 9.933, 0.308], [9.662, 3.246, 1.982], [6.731, 7.895, 10.315], [10.947, 7.956, 4.126], [4.621, 0.203, 1.773], [0.931, 5.447, 4.237], [4.207, 3.315, 1.468], [0.943, 4.175, 2.264], [5.853, 4.144, 10.524], [2.994, 6.797, 4.176], [4.713, 5.126, 3.348], [8.456, 9.392, 3.248], [9.93, 6.649, 7.419], [10.142, 8.941, 9.038], [8.883, 7.828, 5.413], [8.255, 1.999, 8.117], [2.733, 9.447, 2.75], [2.791, 5.667, 1.432], [6.076, 2.07, 2.917], [7.462, 6.501, 3.984], [7.476, 2.296, 0.11], [0.72, 6.665, 9.263], [5.528, 10.1, 4.051], [1.263, 1.484, 9.728], [7.11, 4.516, 1.864], [5.237, 7.703, 2.986], [1.688, 6.475, 6.382], [9.772, 5.296, 5.13], [9.431, 6.669, 10.428], [5.773, 3.568, 8.135], [3.054, 0.513, 7.647], [9.886, 5.95, 2.576], [3.899, 6.314, 9.997], [5.341, 6.318, 0.805], [4.749, 9.23, 9.301], [3.744, 0.901, 4.437], [7.407, 1.233, 5.745], [9.515, 10.368, 6.146], [8.427, 0.857, 2.138], [5.551, 7.543, 5.72], [7.64, 7.725, 7.586], [3.315, 7.721, 7.751], [10.885, 0.148, 0.75], [3.832, 0.709, 10.303], [10.921, 2.896, 4.76], [8.476, 4.392, 9.043], [10.984, 4.27, 7.694], [3.078, 3.645, 10.124], [0.079, 8.54, 6.535], [3.505, 9.309, 5.912], [11.086, 4.516, 10.488], [1.176, 11.016, 5.631], [6.169, 1.211, 9.066], [9.913, 8.378, 1.522], [1.097, 8.496, 0.051]], "Ta": [[3.63, 7.238, 5.897], [10.195, 5.353, 9.016], [9.525, 10.495, 1.816], [2.683, 5.095, 3.238], [6.106, 6.062, 2.544], [4.256, 4.73, 0.143], [11.065, 6.68, 5.692], [8.344, 8.0, 0.094], [7.757, 2.751, 2.015], [3.91, 1.828, 2.66], [7.046, 0.522, 7.466], [9.271, 8.784, 7.395], [10.503, 4.274, 3.487], [4.537, 9.396, 2.603], [7.068, 3.09, 9.405], [9.009, 7.634, 3.293], [10.977, 9.921, 5.055], [3.522, 9.672, 7.971], [2.919, 1.842, 9.09], [7.24, 6.835, 5.968]]}}, "run_times": ["melt and quench on the learned potential PET-MAD-S 1.6 (with VASP's single points, to correct its pressure), 6 runs (99 to 100 atoms): 6,842 to 9,195 s each on 4 vCPUs (AMD EPYC).", "r²SCAN+rVV10 relaxation in VASP, 6 runs (99 to 100 atoms): 665 to 5,105 s each on 16 vCPUs (AMD EPYC).", "r²SCAN response to a field in VASP, 4 runs (99 to 100 atoms): 2,914 to 3,597 s each on 16 vCPUs (AMD EPYC).", "r²SCAN+rVV10 force constants in VASP, 4 runs (99 to 100 atoms): 870 to 1,198 s each on 16 vCPUs (AMD EPYC).", "r²SCAN+rVV10 elastic constants in VASP, 6 runs (99 to 100 atoms): 1,169 to 4,276 s each on 16 vCPUs (AMD EPYC, Intel Xeon).", "HSE06 levels in VASP, 4 runs (99 to 100 atoms): 320 to 437 s each on 16 vCPUs (AMD EPYC, Intel Xeon).", "r²SCAN optical spectrum in VASP, 4 runs (99 to 100 atoms): 879 to 1,413 s each on 16 vCPUs (AMD EPYC)."]}